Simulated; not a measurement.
{"formula": "K2LiInAs2", "space_group": "Cmce", "property": "point defect", "of": {"defect": "Ba on K's site", "site": ["K", "8f", 0, 0.1741, 0.7263]}, "method": {"name": "HSE06 supercell at one k-point, with the atoms held where r²SCAN+rVV10 left them after a search in PBEsol, and corrected for its size", "program": "VASP 6.6.1, with our DFT code for the band gap and the permittivities, and pydefect 0.10.1 for the correction"}, "notes": ["Charges from +1 to −1 were calculated, in a supercell of 48 atoms whose images lie 11.9 Å apart. There, at one mean-value k-point, away from Γ, VASP relaxed eleven defect structures with PBEsol, and then, with r²SCAN+rVV10, the best at each charge that the defect held. A relaxation stops, often at its first step in the second functional, once it is predicted to gain under 4 meV more in the first or 8 meV in the second, and that gain is counted. One that runs out of steps may have up to 50 meV left. The size correction (after Kumagai and Oba) uses a static permittivity of 9.0 to 14.0 by axis. Of two sites it is on the one that is lowest at a charge of +1, by 0.09 eV in PBEsol. Its other charges were started only there, and on another site its levels may differ.", "Only the nearest neighbours are listed, so longer bonds may be left out.", "A shallow level's depth isn't the hybrid's own, since the model takes its mass and permittivity from the study in r²SCAN.", "The remaining notes are on the crystal's structure and ground state.", "The gap in r²SCAN+rVV10 is typically 20 to 30% too narrow, by our tests."], "caution": "Some of these results are doubtful; see the notes after them.", "structure": {"cell": {"a": 12.818, "b": 15.461, "c": 6.367}, "sites": [["K", "8e", 0.25, 0.1766, 0.25], ["K", "8f", 0, 0.1741, 0.7263], ["Li", "8d", 0.3805, 0, 0], ["In", "8d", 0.1319, 0, 0], ["As", "8e", 0.25, 0.3987, 0.25], ["As", "8f", 0, 0.0984, 0.2312]], "relaxed_in": "r²SCAN+rVV10", "starting_structure": "a measured one from the Crystallography Open Database"}, "values": {"host_band_gap_eV": 1.42, "stable_charges": [1, 0], "transition_levels": [{"charges": "+1/0", "above_valence_band_eV": 1.4, "below_conduction_band_eV": 0.02, "kind": "shallow donor"}]}, "ground_state": {"method": "r²SCAN+rVV10", "program": "our DFT code", "energy_above_hull_meV_per_atom": 0, "magnetic_order": "none"}, "notes_on_the_results": {"notes": ["VASP then ran HSE06 on two of the defect's structures and on the perfect cell, with the atoms held. Those are the states that were stable in r²SCAN or might become so, and the hybrid hasn't tested any other charge. The valence-band top is the perfect cell's highest level, moved by r²SCAN's step from its k-point to the true top, and the gap of 1.4 eV is HSE06's by our DFT code.", "As the Fermi level rises through the gap, the defect's charge goes from +1 to 0. (+1/0) is shallow: no deeper state of its electron was found, and a hydrogen-like model with a calculated band mass of 0.17 free-electron masses binds it by roughly 0.018 eV. No negative state was found to be stable in the gap.", "Counting from the valence-band top, the study from r²SCAN+rVV10's energies, in the same gap, has (+1/0) shallow, about 0.018 eV from the conduction-band bottom by a hydrogen-like model.", "At a charge of +1, it has 5 As at 3.30 to 3.47 Å, 2 Li at 3.45 Å, 2 In at 3.63 Å and 4 K at 4.04 Å, where K had 5 As at 3.36 to 3.52 Å, 2 Li at 3.42 Å, 2 In at 3.62 Å and 4 K at 3.95 Å.", "In HSE06 some of the charge is in a band at a charge of 0, so that state is left out.", "At a charge of −1 the extra electrons spread widely from each of the search's usual starting structures that settled in PBEsol, whose conduction band lies too low. So four distorted starting structures were relaxed again at a k-point where that band lies 0.18 eV higher. None gave a settled structure with those electrons localised in the gap. A DX centre isn't ruled out.", "These further numbers aren't settled. A state at a charge of 0 isn't counted, since some of the charge is in a band. If it is counted, then by HSE06's own states, at +1 and 0, (+1/0) lies 0.54 eV inside the conduction band. The energy of so spread an electron depends on the cell. At its one k-point, the perfect crystal's lowest empty level lies 0.85 eV above the conduction-band bottom, and the electron gains up to 0.10 eV by exchange with itself."], "on_the_method": {"known_error": "Twenty donors' levels were 0.13 eV from measured ones on average, but the eight deeper than 0.1 eV were 0.3 off and the worst 1.2."}}, "run_times": {"this_property": ["Our DFT code, r²SCAN single point (24 atoms, 16 k-points): 22 s on 4 vCPUs (AMD EPYC).", "Our DFT code, r²SCAN single point (24 atoms, 72 k-points): 12 s on 16 vCPUs (AMD EPYC).", "Our DFT code, r²SCAN single point with band energies (24 atoms, 16 k-points, bands at 31 k-points): 12 s on 16 vCPUs (AMD EPYC).", "Our DFT code, r²SCAN single point with band energies, 3 runs (24 atoms, 16 k-points): from 27 s (bands at 9 k-points) to 31 s (bands at 5 k-points) on 4 vCPUs (AMD EPYC), summing to 86 s.", "Our DFT code, HSE06 single point with band energies (24 atoms, 45 k-points, bands at 1 k-point): 5.1 min on 32 vCPUs (AMD EPYC).", "Our DFT code, r²SCAN single point with band energies (24 atoms, 45 k-points, bands at 4 k-points): 12 s on 16 vCPUs (AMD EPYC).", "Our DFT code, r²SCAN DFPT Γ-point phonons, permittivity and Born charges with their ground state (24 atoms, 45 k-points, further k-points of its own for the field's response): 2.9 min on 16 vCPUs (AMD EPYC).", "pydefect, finite-size charge corrections, 11 runs: 2 to 3 s each on 4 vCPUs, summing to 23 s.", "Its runs, timed or not, include those on the perfect crystal, and the semilocal search for the defect's structures."]}}